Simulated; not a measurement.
{"material": "amorphous SiO₂/largely crystalline HfO₂ with an oxide layer of 50% Bi and 50% Sc, at 3.6×10¹⁴ cations/cm²", "family": "thinner and thicker dipole layers between amorphous silica and largely crystalline hafnia", "design": {"dopant": "Sc", "codopant": "Bi", "share": 50, "cations": 4}, "added_cations_1e14_per_cm2": {"Bi": 1.81, "Sc": 1.81}, "method": "Learned potentials made this structure. NEP89 quenched the two films, and PET-MAD relaxed them, and then, with every mass set to 25 u, melted the middle of the stack at 5000 K, held it at 3200 K for 4.5 ps, cooled it to 1400 K in 9 ps and then to 100 K, and relaxed it. r²SCAN at 500 eV (PAW, Γ point, dipole correction) then relaxed it for up to 12 steps, towards 0.12 eV/Å. Atoms tagged 0 stayed where the potentials put them, and those tagged 2 moved as one body. The undoped stacks' and crystalline oxides' values were calculated beforehand in the DFT code, with the same PAW files. A threshold shift is the vacuum step of a blank, which is the same stack with a layer of HfO₂, less this stack's. The blank's layer has as many cations as this one. What HSE06 adds to the blank is taken from a blank with eight. No cell was tested for whether bonds still join the silica to the hafnia.", "check_against_measurements": "At this dose the method failed its check. With La, Al and Y, mean shifts from the blank were 0.165 V off, where predicting no shift gives 0.166, though the three came out in the measured order. From the stack with no layer, which wasn't the check's zero, they were 0.05 V off. The measured values were interpolated or scaled from other doses, and the other elements and quantities are unchecked at this one. No measured shift was compared for Bi. Measured with Sc alone, in other stacks: −0.05 V for a whole film of its oxide, with fixed charge taken out (Adachi et al., ECS Transactions 11(4), 157, 2007).", "limits": "There is no silicon channel, gate metal or fixed charge, and the layer was put at the interface by hand. The potentials have no explicit long-range electrostatics. PET-MAD's energies favour large dipoles more than r²SCAN's do, so it probably exaggerates differences between layers. The slab's free faces can set its gap. The melt's height is fixed by an assumed volume for each oxide, which the added thickness mostly repeats.", "note": "This is one small glass. Its step scatters from glass to glass by 0.6 to 1.2 V, depending on the layer, so only the mean of many is a prediction. A state's shares are as the DFT code divides it among the atoms, and another division would give other shares.", "zero_of_the_shifts": "The blank only adds HfO₂ to HfO₂, which should shift nothing, yet its vacuum step lies 0.21 ± 0.05 V from that of the stack with no layer, for an unknown cause. So the zero of these shifts is unsure by about that much, and those from the blank were mostly more negative than the measured ones.", "threshold_shift_of_all_cells_V": {"mean": -0.332, "standard_error": 0.062, "cells": 126, "mean_from_the_stack_with_no_layer": -0.119}, "r2SCAN": {"vacuum_step_hafnia_less_silica_eV": -1.088, "slab_gap_eV": 3.862, "highest_filled_state_shares": {"O": 0.94, "Si": 0.01, "Hf": 0.05, "Bi": 0.0, "Sc": 0.0}, "lowest_empty_state_shares": {"O": 0.42, "Si": 0.03, "Hf": 0.02, "Bi": 0.5, "Sc": 0.03}, "threshold_shift_V": 0.396, "largest_force_left_eV_per_angstrom": 0.067, "dopants": {"Bi": {"effective_coordination_number": 3.11, "oxygen_bond_angstrom": 2.163, "share_of_its_oxygens_on_Si": 1.0, "share_of_its_oxygens_on_Hf": 0.0}, "Sc": {"effective_coordination_number": 5.66, "oxygen_bond_angstrom": 2.084, "share_of_its_oxygens_on_Si": 0.1, "share_of_its_oxygens_on_Hf": 0.9}}, "Si_O_Si_bridges": 43, "oxygens_on_one_Si": 10, "O_O_bonds": 0}, "structure_from_the_learned_potentials": {"cell_angstrom": [10.5, 10.5, 28.0], "elements": "O Si O O Si O O O O O O O Si Si O O Si Si O O Si O O O O O O Si Si O Si Si O Si Si Si O Si O O O Si Si O O O O O Si Si O O Si Si O O O O O O Si O O O O Si O O O O Si O O O O Hf O O Hf O O O O O O O Hf O O O O O O Hf O O O O Hf O O O Hf Hf O O Hf Hf O O O O O O O O Hf O Hf O Hf Hf O Hf O Hf O Hf O Hf Hf O Hf O O Hf O Hf Hf O O Hf O Hf O Bi Bi O O Sc Sc O O O", "tags": "1110101000100111000001001001111110110001010111110001001000010100101100101222221122111122212121221122121111222111111212221222212121112121222112111111111111", "positions_angstrom": [[2.264, 6.111, 12.894], [1.983, 7.643, 12.378], [0.988, 3.916, 12.297], [10.174, 3.996, 5.395], [8.04, 0.523, 11.379], [6.128, 1.006, 5.873], [7.99, 1.858, 12.317], [4.032, 7.667, 8.496], [0.287, 7.834, 7.711], [8.171, 8.088, 8.06], [5.64, 1.811, 10.274], [9.475, 1.37, 5.786], [5.433, 10.312, 6.767], [3.179, 4.269, 9.679], [0.37, 7.914, 12.325], [9.79, 8.418, 10.024], [9.619, 8.668, 8.46], [2.504, 10.096, 7.029], [2.319, 4.42, 5.773], [2.261, 8.677, 6.226], [0.765, 8.012, 6.166], [6.922, 6.801, 10.169], [1.303, 0.606, 6.656], [10.314, 9.224, 5.556], [8.284, 7.784, 12.182], [5.412, 8.695, 6.449], [7.575, 3.194, 5.697], [1.88, 4.627, 13.479], [5.239, 9.532, 11.83], [4.494, 4.514, 10.571], [6.876, 7.06, 11.784], [7.278, 2.058, 13.787], [10.157, 4.054, 9.997], [4.936, 7.294, 7.192], [4.548, 3.022, 14.419], [1.112, 4.028, 10.707], [6.409, 2.52, 7.999], [6.594, 1.3, 9.06], [6.242, 6.45, 7.639], [2.226, 2.962, 10.1], [8.523, 5.543, 8.619], [9.598, 8.558, 11.617], [10.264, 0.127, 6.44], [8.031, 1.005, 9.81], [1.998, 5.318, 10.172], [1.068, 9.402, 16.831], [5.333, 4.164, 15.322], [5.584, 7.954, 12.15], [9.132, 2.937, 6.103], [0.816, 5.0, 6.027], [6.099, 10.469, 8.25], [2.532, 8.025, 10.845], [6.217, 2.586, 6.374], [9.75, 4.507, 8.492], [2.506, 8.595, 13.575], [9.269, 3.171, 7.707], [0.504, 5.069, 7.625], [4.152, 6.164, 6.316], [0.719, 6.55, 5.463], [4.506, 9.558, 10.38], [3.755, 4.588, 6.546], [3.247, 3.708, 13.739], [2.544, 9.824, 8.621], [3.454, 4.271, 8.11], [4.45, 10.284, 12.996], [7.463, 6.754, 8.632], [6.796, 5.652, 12.614], [9.339, 10.16, 11.835], [3.888, 0.28, 6.626], [4.923, 3.544, 6.048], [3.356, 8.732, 9.596], [9.679, 10.195, 7.903], [1.414, 4.412, 18.417], [2.761, 2.598, 20.585], [0.035, 2.59, 20.78], [4.165, 7.84, 21.075], [2.793, 0.841, 22.536], [8.045, 0.842, 22.536], [7.557, 9.234, 15.343], [1.441, 0.642, 14.885], [0.029, 6.086, 20.784], [8.039, 4.341, 22.551], [7.936, 3.334, 14.502], [9.235, 0.848, 19.018], [6.43, 9.441, 17.128], [9.018, 10.087, 16.772], [9.412, 4.337, 21.076], [2.789, 4.338, 22.546], [0.354, 0.835, 22.595], [6.135, 7.897, 15.104], [2.752, 6.084, 20.588], [9.074, 7.979, 15.343], [8.002, 6.084, 20.59], [7.973, 5.83, 18.389], [8.012, 2.6, 20.59], [0.036, 9.585, 20.776], [9.047, 5.598, 16.734], [9.558, 2.571, 16.857], [1.503, 2.589, 22.168], [8.042, 7.838, 22.541], [1.027, 6.342, 16.843], [5.6, 7.844, 22.605], [2.457, 9.489, 18.437], [0.462, 0.943, 16.603], [6.896, 4.045, 18.068], [9.269, 4.322, 19.023], [4.165, 4.341, 21.075], [6.754, 2.592, 22.172], [5.282, 9.589, 20.783], [3.786, 9.716, 16.487], [1.527, 0.884, 18.38], [3.865, 4.504, 19.008], [8.858, 7.877, 18.582], [4.338, 1.549, 15.132], [6.808, 1.18, 18.129], [0.35, 7.838, 22.6], [8.283, 2.627, 18.418], [5.605, 0.841, 22.598], [9.417, 7.836, 21.072], [5.598, 4.341, 22.604], [7.954, 9.899, 18.448], [4.171, 0.843, 21.071], [2.79, 7.837, 22.543], [6.749, 6.09, 22.175], [5.286, 2.593, 20.782], [0.31, 4.373, 16.628], [5.278, 6.092, 20.789], [10.278, 7.872, 16.966], [2.759, 9.588, 20.587], [5.038, 0.846, 17.179], [2.453, 6.227, 18.427], [1.582, 2.685, 16.635], [1.502, 9.585, 22.168], [6.74, 10.134, 11.653], [8.011, 9.588, 20.588], [3.12, 10.208, 14.533], [0.348, 4.336, 22.602], [9.422, 0.837, 21.07], [6.752, 9.589, 22.17], [6.291, 6.437, 17.547], [7.242, 0.646, 14.578], [1.498, 6.085, 22.172], [3.755, 6.166, 16.872], [2.581, 2.734, 18.426], [1.277, 7.887, 18.828], [6.267, 3.642, 11.095], [7.225, 5.355, 14.778], [0.934, 4.615, 14.769], [4.311, 2.685, 17.39], [5.003, 7.781, 16.827], [5.064, 4.648, 17.39], [4.031, 0.572, 18.864], [5.737, 2.655, 13.25], [3.903, 7.965, 18.803]]}, "structure_after_r2SCAN": {"cell_angstrom": [10.5, 10.5, 28.0], "elements": "O Si O O Si O O O O O O O Si Si O O Si Si O O Si O O O O O O Si Si O Si Si O Si Si Si O Si O O O Si Si O O O O O Si Si O O Si Si O O O O O O Si O O O O Si O O O O Si O O O O Hf O O Hf O O O O O O O Hf O O O O O O Hf O O O O Hf O O O Hf Hf O O Hf Hf O O O O O O O O Hf O Hf O Hf Hf O Hf O Hf O Hf O Hf Hf O Hf O O Hf O Hf Hf O O Hf O Hf O Bi Bi O O Sc Sc O O O", "tags": "1110101000100111000001001001111110110001010111110001001000010100101100101222221122111122212121221122121111222111111212221222212121112121222112111111111111", "positions_angstrom": [[2.461, 6.392, 12.775], [2.019, 7.886, 12.347], [1.053, 4.191, 12.281], [10.174, 3.996, 5.395], [8.094, 0.618, 11.33], [6.128, 1.006, 5.873], [8.137, 2.028, 12.141], [4.032, 7.667, 8.496], [0.287, 7.834, 7.711], [8.171, 8.088, 8.06], [5.705, 1.871, 10.288], [9.475, 1.37, 5.786], [5.433, 10.312, 6.767], [3.202, 4.337, 9.676], [0.387, 7.985, 12.296], [9.785, 8.482, 10.026], [9.619, 8.668, 8.46], [2.504, 10.096, 7.029], [2.319, 4.42, 5.773], [2.261, 8.677, 6.226], [0.765, 8.012, 6.166], [6.888, 6.9, 10.124], [1.303, 0.606, 6.656], [10.314, 9.224, 5.556], [8.28, 7.867, 12.145], [5.412, 8.695, 6.449], [7.575, 3.194, 5.697], [2.036, 4.939, 13.361], [5.266, 9.687, 11.787], [4.53, 4.607, 10.529], [6.849, 7.203, 11.718], [7.452, 2.427, 13.571], [10.178, 4.102, 10.0], [4.936, 7.294, 7.192], [4.758, 3.431, 14.179], [1.141, 4.157, 10.693], [6.409, 2.52, 7.999], [6.594, 1.3, 9.06], [6.242, 6.45, 7.639], [2.254, 3.059, 10.158], [8.523, 5.543, 8.619], [9.612, 8.633, 11.615], [10.264, 0.127, 6.44], [8.057, 0.98, 9.739], [2.023, 5.418, 10.089], [1.668, 9.956, 16.266], [5.615, 4.592, 14.997], [5.568, 8.096, 12.089], [9.132, 2.937, 6.103], [0.816, 5.0, 6.027], [6.099, 10.469, 8.25], [2.545, 8.206, 10.817], [6.217, 2.586, 6.374], [9.75, 4.507, 8.492], [2.443, 8.92, 13.51], [9.269, 3.171, 7.707], [0.504, 5.069, 7.625], [4.152, 6.164, 6.316], [0.719, 6.55, 5.463], [4.574, 9.657, 10.312], [3.755, 4.588, 6.546], [3.424, 4.062, 13.546], [2.544, 9.824, 8.621], [3.454, 4.271, 8.11], [4.467, 10.486, 12.906], [7.463, 6.754, 8.632], [6.786, 5.765, 12.466], [9.359, 10.236, 11.861], [3.888, 0.28, 6.626], [4.923, 3.544, 6.048], [3.411, 8.795, 9.574], [9.679, 10.195, 7.903], [1.888, 4.981, 18.184], [3.229, 3.206, 20.209], [0.504, 3.198, 20.404], [4.634, 8.447, 20.699], [3.262, 1.449, 22.16], [8.513, 1.45, 22.16], [7.936, 9.691, 15.027], [1.651, 1.309, 14.518], [0.497, 6.694, 20.408], [8.507, 4.948, 22.175], [8.2, 3.7, 14.177], [9.682, 1.454, 18.648], [6.905, 9.909, 16.832], [9.539, 10.62, 16.444], [9.88, 4.944, 20.7], [3.257, 4.946, 22.17], [0.823, 1.443, 22.219], [6.536, 8.391, 14.767], [3.221, 6.692, 20.212], [9.52, 8.546, 14.988], [8.471, 6.692, 20.214], [8.392, 6.44, 18.02], [8.48, 3.208, 20.214], [0.504, 10.192, 20.4], [9.402, 6.188, 16.366], [9.897, 3.126, 16.512], [1.971, 3.197, 21.792], [8.51, 8.445, 22.165], [1.403, 6.887, 16.58], [6.069, 8.452, 22.229], [2.949, 10.082, 18.061], [0.809, 1.542, 16.299], [7.316, 4.633, 17.7], [9.738, 4.911, 18.603], [4.633, 4.948, 20.699], [7.222, 3.2, 21.796], [5.75, 10.197, 20.407], [4.233, 10.201, 16.228], [1.951, 1.399, 18.027], [4.322, 5.092, 18.647], [9.328, 8.459, 18.21], [4.555, 1.982, 14.9], [7.256, 1.721, 17.725], [0.819, 8.446, 22.224], [8.648, 3.198, 18.074], [6.073, 1.448, 22.222], [9.885, 8.443, 20.696], [6.066, 4.948, 22.228], [8.428, 10.47, 18.089], [4.639, 1.45, 20.695], [3.258, 8.445, 22.167], [7.217, 6.698, 21.799], [5.754, 3.201, 20.406], [0.621, 4.932, 16.534], [5.747, 6.7, 20.413], [10.757, 8.493, 16.573], [3.228, 10.196, 20.211], [5.483, 1.371, 16.769], [2.877, 6.814, 18.085], [1.944, 3.26, 16.395], [1.97, 10.193, 21.792], [6.792, 10.267, 11.708], [8.48, 10.196, 20.212], [3.128, 10.543, 14.424], [0.816, 4.944, 22.226], [9.89, 1.445, 20.694], [7.22, 10.197, 21.794], [6.688, 6.988, 17.215], [7.336, 1.132, 14.519], [1.966, 6.692, 21.796], [4.148, 6.732, 16.517], [3.045, 3.272, 18.08], [1.711, 8.543, 18.418], [6.363, 3.801, 10.871], [7.534, 5.676, 14.498], [1.122, 5.064, 14.645], [4.775, 3.224, 17.067], [5.412, 8.324, 16.501], [5.468, 5.205, 17.046], [4.487, 1.165, 18.493], [5.932, 3.004, 13.002], [4.36, 8.52, 18.477]]}, "run_times": ["melt and quench of 2 cells with the learned potential PET-MAD, 64 runs (154 atoms): 2,175 to 4,203 s each on 4 vCPUs (AMD EPYC, Intel Xeon).", "r²SCAN relaxation, 128 runs (154 atoms): 75 to 1,168 s each on 16 vCPUs (AMD EPYC, Intel Xeon).", "HSE06 single point, 4 runs (154 atoms): 345 to 671 s each on 16 vCPUs (AMD EPYC, Intel Xeon)."]}